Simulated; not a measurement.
{"material": "amorphous Zr₀.₇Nb₀.₃O₂.₁₅ on 4H-SiC", "family": "amorphous insulators on GaN and silicon carbide", "design": {"channel": "4H-SiC", "host": "Zr", "guest": "Nb", "share": 0.3, "nitrogen": 0}, "what": "one cell of amorphous Zr₀.₇Nb₀.₃O₂.₁₅", "formula": "Nb10Zr23O71", "method": "Quenched from the melt with the learned potential PET-MAD, which also gave the vibrations, and relaxed with its cell in r²SCAN (our DFT code). The gap with vibrations is from one snapshot, so its difference from the gap at rest is noisy. A gap is at Γ. It passes over one filled level for every 20 anions, and up to as many empty ones that are spread over fewer than ten atoms. The optical permittivity is from r²SCAN in VASP.", "check_against_measurements": {"summary": "Barriers for holes were compared with 18 photoemission values from three groups, mostly of simple oxides on GaN. A change of insulator within one group's values was 0.63 eV off, against 1.03 eV for predicting no change, but among the metal oxides alone it was hardly better than predicting no change. Barriers for electrons failed the same check (1.6 eV off, no better than no change), and oxynitrides, the interface's own dipole and the other properties are unchecked.", "properties": {"barrier for holes": {"bar": "missed, with an error in a change of 0.63 eV, where 0.5 was allowed and predicting no change gives 1.03", "least_change_taken_as_resolved": "0.65 eV"}}, "failed": {"barrier for electrons": "an error in a change of 1.63 eV, against a bar of 0.50 and 1.60 for predicting no change"}}, "known_limit": "Against 12 measured cases on GaN and SiC, ten of this method's conduction edges were within about 0.8 eV, as often high as low. MgO's was about 3 eV too low, and that of an oxide of Al and Ti 1.5 eV too high. So a change in the barrier for electrons between insulators was no better than predicting none.", "caveats": ["By our own rule, a cell is partly crystallised if its cations' strongest Bragg peak is over half a perfect crystal's. Glassy ones have 0.15 to 0.4 of it, and some lie between.", "The hybrid's gaps of these glasses can miss those of real films by about 2 eV either way. Silica's is 9.9 eV against a measured 8.9 (Afanas'ev and Stesmans, 2000), and MgO's barriers on GaN are 2.3 eV for holes and 0.1 for electrons, against a measured 1.2 and 2.8 (Supardan and colleagues, 2019)."], "quench_ps": 13.8, "partly_crystallised": false, "density_g_cm3": 4.75, "optical_permittivity_zz": 4.357, "gap_ev": {"r2scan": 3.699, "hse06": 4.768, "dielectric_dependent_pbe0": 5.345, "dielectric_dependent_pbe0_with_vibrations": 4.772}, "cations": {"Nb": {"anions_around": 5.9, "median_bond_angstrom": 1.99}, "Zr": {"anions_around": 6.348, "median_bond_angstrom": 2.139}}, "largest_force_left_ev_angstrom": 0.028, "structure_from_learned_potential": {"lattice_angstrom": [[11.33, 0.0, 0.0], [0.0, 11.33, 0.0], [0.0, 0.0, 11.33]], "sites_fractional": [["O", 0.1046, 0.7544, 0.3887], ["O", 0.787, 0.5993, 0.4497], ["Zr", 0.1755, 0.5366, 0.719], ["O", 0.2487, 0.2498, 0.205], ["Nb", 0.7969, 0.9375, 0.1919], ["O", 0.0173, 0.4465, 0.696], ["O", 0.2608, 0.8517, 0.6265], ["O", 0.2926, 0.9737, 0.9341], ["O", 0.2778, 0.7499, 0.0338], ["O", 0.1785, 0.0642, 0.7337], ["O", 0.6155, 0.4221, 0.987], ["O", 0.7967, 0.631, 0.7313], ["Zr", 0.0114, 0.0727, 0.6175], ["O", 0.0794, 0.9577, 0.4939], ["O", 0.9166, 0.2228, 0.69], ["Zr", 0.43, 0.2165, 0.1529], ["Zr", 0.3748, 0.7265, 0.5366], ["O", 0.8527, 0.2689, 0.0985], ["Zr", 0.7146, 0.5445, 0.8753], ["O", 0.6305, 0.4232, 0.7484], ["Zr", 0.0941, 0.7872, 0.5731], ["O", 0.7134, 0.8774, 0.6236], ["Nb", 0.3067, 0.949, 0.7692], ["Nb", 0.4431, 0.9813, 0.3355], ["O", 0.4539, 0.8541, 0.4533], ["Zr", 0.5616, 0.7659, 0.2007], ["O", 0.7049, 0.0041, 0.0467], ["O", 0.4432, 0.2953, 0.7672], ["O", 0.2747, 0.0092, 0.3718], ["O", 0.7167, 0.7944, 0.1154], ["O", 0.488, 0.1985, 0.9637], ["O", 0.5907, 0.9343, 0.2582], ["O", 0.4882, 0.6285, 0.6277], ["Nb", 0.3115, 0.8977, 0.0902], ["O", 0.6104, 0.6944, 0.903], ["O", 0.2555, 0.5363, 0.205], ["Zr", 0.1683, 0.5472, 0.3785], ["Nb", 0.4789, 0.4677, 0.6664], ["O", 0.1844, 0.3322, 0.7983], ["O", 0.8301, 0.5531, 0.9987], ["O", 0.4676, 0.3865, 0.2612], ["Nb", 0.4774, 0.3725, 0.9256], ["Nb", 0.6527, 0.8619, 0.9508], ["O", 0.0079, 0.5568, 0.452], ["Zr", 0.2697, 0.2201, 0.6872], ["O", 0.1732, 0.9318, 0.1705], ["O", 0.7641, 0.8286, 0.3473], ["Zr", 0.844, 0.809, 0.7118], ["O", 0.2203, 0.3873, 0.4104], ["O", 0.3943, 0.8075, 0.8004], ["O", 0.8594, 0.0544, 0.5275], ["O", 0.0783, 0.1243, 0.3244], ["Zr", 0.1801, 0.393, 0.1253], ["Zr", 0.5356, 0.2209, 0.4869], ["O", 0.914, 0.008, 0.0993], ["O", 0.9185, 0.6272, 0.2134], ["O", 0.4005, 0.0416, 0.1569], ["O", 0.5801, 0.9642, 0.8447], ["O", 0.3634, 0.2273, 0.5351], ["Zr", 0.4037, 0.6831, 0.9243], ["O", 0.4686, 0.6177, 0.109], ["O", 0.4315, 0.1673, 0.3357], ["O", 0.3912, 0.8329, 0.2391], ["Zr", 0.559, 0.134, 0.8107], ["Zr", 0.7281, 0.9591, 0.4706], ["O", 0.5691, 0.0469, 0.4608], ["O", 0.6055, 0.2151, 0.1642], ["O", 0.0568, 0.4363, 0.2374], ["O", 0.631, 0.2014, 0.6458], ["O", 0.7265, 0.1778, 0.8506], ["Zr", 0.8431, 0.1302, 0.9882], ["O", 0.0387, 0.6672, 0.6989], ["Nb", 0.4242, 0.5386, 0.2488], ["Nb", 0.7691, 0.2998, 0.6997], ["O", 0.1413, 0.196, 0.5552], ["Zr", 0.0108, 0.3281, 0.842], ["O", 0.5391, 0.4153, 0.5184], ["Zr", 0.9036, 0.4727, 0.1349], ["O", 0.4935, 0.8347, 0.0364], ["O", 0.8333, 0.3894, 0.8283], ["O", 0.7912, 0.4071, 0.5734], ["Zr", 0.9167, 0.717, 0.3589], ["O", 0.0472, 0.4075, 0.0043], ["O", 0.3182, 0.4403, 0.6452], ["Zr", 0.7475, 0.2392, 0.2438], ["O", 0.9927, 0.9121, 0.6993], ["O", 0.6772, 0.2851, 0.4018], ["O", 0.353, 0.6148, 0.3903], ["O", 0.3611, 0.3739, 0.0446], ["O", 0.9127, 0.7552, 0.5432], ["O", 0.2485, 0.6087, 0.8521], ["O", 0.9866, 0.1657, 0.9017], ["Nb", 0.1008, 0.9665, 0.3229], ["O", 0.405, 0.0708, 0.7175], ["O", 0.8012, 0.8497, 0.8798], ["Zr", 0.9067, 0.5579, 0.6005], ["O", 0.4509, 0.5202, 0.8441], ["O", 0.7779, 0.0671, 0.2973], ["O", 0.7734, 0.4257, 0.2562], ["Zr", 0.6812, 0.477, 0.4031], ["O", 0.9548, 0.8886, 0.277], ["O", 0.5749, 0.6104, 0.3128], ["Zr", 0.2374, 0.2119, 0.3938], ["O", 0.2139, 0.6344, 0.561]]}, "structure_after_r2scan": {"lattice_angstrom": [[11.467, -0.026, -0.272], [-0.026, 11.159, -0.05], [-0.272, -0.05, 11.379]], "sites_fractional": [["O", 0.1049, 0.7534, 0.3909], ["O", 0.7905, 0.595, 0.4463], ["Zr", 0.1791, 0.5305, 0.7169], ["O", 0.2444, 0.2502, 0.2047], ["Nb", 0.8095, 0.9341, 0.1848], ["O", 0.018, 0.4431, 0.6939], ["O", 0.2569, 0.8589, 0.6278], ["O", 0.2859, 0.9715, 0.938], ["O", 0.2838, 0.7421, 0.0302], ["O", 0.1763, 0.0691, 0.7331], ["O", 0.6203, 0.4202, 0.9849], ["O", 0.805, 0.6353, 0.7321], ["Zr", 0.0097, 0.0752, 0.611], ["O", 0.076, 0.9569, 0.492], ["O", 0.9156, 0.22, 0.6913], ["Zr", 0.421, 0.2159, 0.1552], ["Zr", 0.3726, 0.7316, 0.5472], ["O", 0.8491, 0.2644, 0.103], ["Zr", 0.7191, 0.5467, 0.8704], ["O", 0.639, 0.4291, 0.7399], ["Zr", 0.0939, 0.7861, 0.5766], ["O", 0.7114, 0.8729, 0.6063], ["Nb", 0.3015, 0.9549, 0.775], ["Nb", 0.4412, 0.9785, 0.3397], ["O", 0.4468, 0.859, 0.4609], ["Zr", 0.5699, 0.7669, 0.2002], ["O", 0.709, 0.0101, 0.0487], ["O", 0.4507, 0.3038, 0.7733], ["O", 0.273, 0.0023, 0.3724], ["O", 0.7192, 0.7963, 0.1096], ["O", 0.4845, 0.2022, 0.9656], ["O", 0.5886, 0.9339, 0.2723], ["O", 0.4861, 0.6295, 0.6359], ["Nb", 0.3068, 0.8913, 0.093], ["O", 0.6154, 0.6978, 0.9], ["O", 0.2527, 0.5425, 0.2081], ["Zr", 0.1685, 0.5503, 0.3809], ["Nb", 0.481, 0.4658, 0.6678], ["O", 0.1868, 0.3338, 0.8], ["O", 0.832, 0.553, 0.9994], ["O", 0.4664, 0.3941, 0.2726], ["Nb", 0.4746, 0.3772, 0.9363], ["Nb", 0.6517, 0.8668, 0.948], ["O", 0.0121, 0.5552, 0.4564], ["Zr", 0.2706, 0.2259, 0.684], ["O", 0.1718, 0.915, 0.1713], ["O", 0.7653, 0.8221, 0.3364], ["Zr", 0.8414, 0.8161, 0.706], ["O", 0.2214, 0.3878, 0.4103], ["O", 0.3901, 0.8084, 0.7985], ["O", 0.8559, 0.0525, 0.5204], ["O", 0.0802, 0.1178, 0.3196], ["Zr", 0.1785, 0.3959, 0.124], ["Zr", 0.5316, 0.2262, 0.4829], ["O", 0.9228, 0.9992, 0.0921], ["O", 0.9155, 0.621, 0.2164], ["O", 0.3949, 0.0379, 0.1594], ["O", 0.5699, 0.9688, 0.8457], ["O", 0.3642, 0.2226, 0.5362], ["Zr", 0.4103, 0.6849, 0.9231], ["O", 0.4709, 0.6149, 0.1118], ["O", 0.4234, 0.167, 0.3365], ["O", 0.397, 0.8258, 0.2382], ["Zr", 0.5593, 0.1421, 0.8139], ["Zr", 0.7233, 0.9574, 0.4554], ["O", 0.5682, 0.0501, 0.4611], ["O", 0.5929, 0.2164, 0.1702], ["O", 0.0583, 0.4357, 0.235], ["O", 0.6264, 0.2051, 0.6469], ["O", 0.729, 0.1776, 0.8502], ["Zr", 0.8494, 0.1279, 0.9866], ["O", 0.0474, 0.6647, 0.6997], ["Nb", 0.4195, 0.5472, 0.2539], ["Nb", 0.7687, 0.2998, 0.6983], ["O", 0.1409, 0.1987, 0.5515], ["Zr", 0.0142, 0.326, 0.8391], ["O", 0.5389, 0.4187, 0.5189], ["Zr", 0.9012, 0.4646, 0.135], ["O", 0.4981, 0.8351, 0.0355], ["O", 0.8381, 0.3894, 0.828], ["O", 0.7921, 0.4051, 0.5727], ["Zr", 0.9159, 0.7124, 0.3597], ["O", 0.043, 0.4062, 0.0036], ["O", 0.3195, 0.4321, 0.6446], ["Zr", 0.7408, 0.238, 0.2426], ["O", 0.9927, 0.9148, 0.6966], ["O", 0.6741, 0.2828, 0.3998], ["O", 0.3526, 0.619, 0.3972], ["O", 0.3586, 0.3768, 0.0514], ["O", 0.9136, 0.753, 0.5443], ["O", 0.2582, 0.5987, 0.8514], ["O", 0.9896, 0.1656, 0.9063], ["Nb", 0.1059, 0.9578, 0.3239], ["O", 0.3977, 0.0796, 0.7283], ["O", 0.7919, 0.8681, 0.8682], ["Zr", 0.9089, 0.5576, 0.5993], ["O", 0.4626, 0.5221, 0.8435], ["O", 0.7831, 0.0638, 0.289], ["O", 0.7695, 0.4242, 0.2554], ["Zr", 0.6775, 0.4758, 0.3997], ["O", 0.9571, 0.8807, 0.2736], ["O", 0.5738, 0.6172, 0.3187], ["Zr", 0.2344, 0.2109, 0.3924], ["O", 0.2171, 0.6345, 0.564]]}, "run_times": ["r²SCAN and HSE06 on the channel's crystal in our DFT code (8 atoms): 8 s on 16 vCPUs (Intel Xeon).", "melt, quench and vibrations of the glass with PET-MAD, 6 runs (104 atoms): 1,535 to 2,185 s each on 4 vCPUs (AMD EPYC).", "r²SCAN relaxation of the glass in our DFT code, 6 runs (104 atoms): 171 to 678 s each on 16 vCPUs (AMD EPYC, Intel Xeon).", "levels of the glass in our DFT code, once with HSE06 and twice with dielectric-dependent PBE0, 6 runs (104 atoms): 225 to 460 s each on 16 vCPUs (AMD EPYC, Intel Xeon).", "melt and quench of the insulator on the channel with PET-MAD, 10 runs (265 atoms): 949 to 1,619 s each on 16 vCPUs (AMD EPYC).", "r²SCAN relaxation of the stack in our DFT code, 10 runs (361 atoms): 207 to 441 s each on 16 vCPUs (AMD EPYC, Intel Xeon)."]}